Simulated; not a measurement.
{"formula": "NiSi", "space_group": "Pnma", "property": "Seebeck coefficient against doping and temperature", "of": {"carriers": "holes"}, "method": {"name": "Boltzmann equation at a constant relaxation time, on HSE06's bands with spin–orbit coupling, as our own script fitted them to its levels and r²SCAN's", "program": "The DFT code and BoltzTraP2 26.3.1", "known_error": "In our tests on five undoped semimetals at 300 K, it had the wrong sign in two, and missed the measured coefficients by 8 to 79 μV/K, while it gave another, Fe₂VAl, a false gap of about 1 eV. In later tests with the DFT code on ScAs and WSi₂, whose bands overlap by over 1 eV, it had the right signs, and missed their small coefficients by up to 7 μV/K. Our only test on a doped crystal whose bands overlap by over 0.1 eV in r²SCAN was Cu₃SbSe₄, which is really a semiconductor, and there it missed measured coefficients by up to 370 μV/K."}, "notes": ["Each mass is that of one parabolic band with as many holes and the same conductivity or Seebeck coefficient. Those are of the holes alone, and count the undoped crystal's own among them. The Seebeck mass is null where no such band was found.", "The values without an axis are for grains of all orientations side by side.", "While one sign of carrier conducts, the coefficient depends on how the relaxation time changes with energy, and not on its length. The second set of values has scattering in proportion to the density of states, which in doped crystals missed measurements by more, nearly always falling short, and sometimes had the wrong sign. Among undoped semimetals it had the measured sign in CoSi, NbP, NbAs, TaAs and ScAs, but on r²SCAN's bands not in Fe₂VAl.", "Doping only moves the Fermi level in the static crystal's bands, which is crude at 10²¹ per cm³. Phonon drag and polarons are left out, and whether the crystal can be so doped or so heated isn't calculated."], "caution": "Some of these results are doubtful; see the notes after them.", "values": {"seebeck_coefficient_microvolt_per_K": null}, "structure": {"cell": {"a": 5.104, "b": 3.354, "c": 5.558}, "sites": [["Ni", "4c", 0.0078, 0.25, 0.1888], ["Si", "4c", 0.1787, 0.25, 0.5841]], "relaxed_in": "r²SCAN", "starting_structure": "a measured one from the Crystallography Open Database"}, "ground_state": {"method": "r²SCAN", "program": "dft", "energy_above_hull_meV_per_atom": 0, "magnetic_order": "none"}, "notes_on_the_results": {"notes": ["The interpolation misses further points by about 54 meV and puts a band edge 110 meV beyond every calculated level, which is more than our check allows. So the figures are only a guide, and aren't counted as this crystal's values.", "The bands are r²SCAN's, corrected by a fit to HSE06's own levels at 65 k-points. Near the edges the fit misses a point that is left out of it by about 19 meV, on average.", "The bands have an overlap of 2.52 eV, against an overlap of 1.94 eV in r²SCAN with spin–orbit coupling. A narrow gap or an overlap can change much with the method, and these results with it. HSE06 was made self-consistent on a thin k-mesh, which can widen a narrow gap by about 0.05 eV.", "Within 0.3 eV of their top, the valence bands have maxima at a point near k = (0.5, 0, 0.22) (2 valleys), at a point near k = (0.47, 0.04, 0.33) (8 valleys, 0.11 eV lower), at a point near k = (0.5, 0, 0.19) (2 valleys, 0.13 eV lower) and at a point near k = (0.5, 0, 0.11) (2 valleys, shared by 2 bands, 0.14 eV lower). Here k is in the reciprocal axes of the conventional cell. Near the valence band's top the fit misses one of HSE06's own levels by 26 meV, so a valley there may be only the fit's, and the holes' masses and coefficients may be well off. Valleys with a barrier of under 15 meV between them count as one.", "BoltzTraP2 interpolated the bands from 738 k-points that symmetry leaves distinct, and misses further points in and around the overlap by about 54 meV.", "If the real crystal has a gap, even HSE06 may leave it too narrow or closed, since the structure was relaxed without one, which can move the bonds that set it.", "The undoped crystal's own electrons and holes change the coefficient by 10 μV/K or more up to 10²¹ per cm³ at 300 K, up to 10²¹ at 600 K and up to 10²¹ at 900 K, and the second set's often at heavier doping and lower temperature too. Those values, of which some even have their sign reversed, hang on the overlap, and on giving electrons and holes the same relaxation time.", "The undoped values hang on the overlap, and the coefficient above all on the assumption that electrons and holes have the same relaxation time.", "No doping that was calculated gives the coefficient the carriers' own sign, so they have no power factor.", "The remaining notes are on the crystal's structure and ground state.", "Learned potentials relaxed some other structures of this formula and put them higher, and DFT didn't calculate them, so one may still be lower."]}, "run_times": {"this_property": ["r²SCAN+SOC single point with band energies, 10 runs (8 atoms, 540 k-points): from 10 s (bands at 43 k-points) to 21 s (bands at 150 k-points) on 16 vCPUs (AMD EPYC), summing to 2.5 min.", "Gaussian-process model of a hybrid's correction to the bands, 4 runs: 1 s each on 4 vCPUs (Intel Xeon), summing to 4 s.", "HSE06+SOC single point with band energies, 3 runs (8 atoms, 54 k-points, light settings): from 4.4 min (bands at 19 k-points) to 4.8 min (bands at 15 k-points) on 16 vCPUs (AMD EPYC), summing to 14 min.", "BoltzTraP2, band interpolation and Boltzmann transport (8 atoms, 14 bands, 738 irreducible k-points): 44 s on 4 vCPUs (Intel Xeon).", "BoltzTraP2, band interpolation and search for valleys (8 atoms, 14 bands, 738 irreducible k-points): 36 s on 4 vCPUs (Intel Xeon).", "Together these used 4.4 vCPU-hours."]}}